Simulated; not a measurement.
{"formula": "Y3NiPd", "space_group": "C2/m", "property": "plasma frequency and Fermi velocity", "method": {"name": "r²SCAN", "program": "The DFT code and BoltzTraP2 26.3.1", "known_error": "In our tests on 28 metals, its plasma frequencies missed the measured ones by 13% in the median and were mostly too high, most of all in the magnets Fe and FeSn, at 1.7 and 2.6 times the measured."}, "notes": ["BoltzTraP2 interpolated the bands from 15357 irreducible k-points. The sums over the Fermi surface are at 300 K, without spin–orbit coupling. The plasma frequency is Drude's, unscreened. All electrons are taken to have one mean free path λ, which isn't calculated. Correlations that make electrons heavier are left out."], "structure": {"cell": {"a": 10.138, "b": 6.454, "c": 7.891, "beta": 113.08}, "sites": [["Y", "4i", 0.0093, 0, 0.2334], ["Y", "4i", 0.3025, 0, 0.6606], ["Y", "4i", 0.3173, 0, 0.1496], ["Ni", "4g", 0, 0.3138, 0], ["Pd", "4h", 0, 0.2861, 0.5]], "relaxed_in": "r²SCAN", "starting_structure": "a calculated one from the Alexandria database"}, "values": {"plasma_frequency_eV": 2.41, "rms_fermi_velocity_1e5_m_per_s": 2.62, "resistivity_times_mean_free_path_1e-16_ohm_m2": 23.7, "lowest_plasma_frequency_eV": 1.91, "highest_plasma_frequency_eV": 2.71, "resistivity_times_mean_free_path_along_best_axis_1e-16_ohm_m2": 18.6, "resistivity_times_mean_free_path_along_worst_axis_1e-16_ohm_m2": 34.5}, "ground_state": {"method": "r²SCAN", "program": "dft", "energy_above_hull_meV_per_atom": 73, "magnetic_order": "none"}, "notes_on_the_results": {"notes": ["The plasma frequency is 2.71 eV along b, 2.53 at 2° from c and 1.91 at 2° from the normal to the bc plane, with a root mean square of 2.41. On their own k-mesh, these sums have 0.77 states per eV and atom at the Fermi level.", "The resistivity times λ is 18.6 × 10⁻¹⁶ Ω m² along b, 22.8 at 4° from c and 34.5 at 4° from the normal to the bc plane, with a harmonic mean of 23.7."]}, "run_times": {"this_property": ["r²SCAN single point with band energies, 28 runs (10 atoms, 192 k-points): from 12 s (bands at 320 k-points) to 43 s (bands at 1,182 k-points) on 16 vCPUs (AMD EPYC), summing to 14 min.", "BoltzTraP2, band interpolation and Boltzmann transport, 4 runs (10 atoms): from 3 s (8 bands, 95 irreducible k-points) to 16 s (9 bands, 1,822 irreducible k-points) on 4 vCPUs (AMD EPYC), summing to 27 s.", "BoltzTraP2, band interpolation and Boltzmann transport, 2 runs (10 atoms, 9 bands): 69 s (5,472 irreducible k-points) and 13 min (15,357 irreducible k-points) on 32 vCPUs (Intel Xeon).", "Together these used 12 vCPU-hours."]}}